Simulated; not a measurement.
{"formula": "NaZn(OH)3", "space_group": "P4_2bc", "property": "elastic stiffness", "method": {"name": "r²SCAN, from the stresses under strains of about 1% with the atoms relaxed, at 0 K", "program": "dft", "known_error": "In our tests of r²SCAN on semiconductors and insulators without moments, the bulk modulus was typically 6% from the measured one (167 crystals), and the shear modulus 4%, mostly too high (57)."}, "notes": ["The constants are the independent ones, in Voigt's notation, with x along a and y in the plane of a and b.", "The first three moduli are a polycrystal's, as Hill's means of Reuss's and Voigt's bounds, and they give the sound speeds and the Debye temperature. The hydrostatic bulk modulus is a single crystal's, in the limit of zero pressure. The minimum conductivity is Cahill's estimate of what vibrations alone would carry in the same solid fully disordered, at high temperature, and isn't the crystal's.", "An elastically stable crystal can still have unstable vibrations.", "The remaining notes are on the crystal's structure and ground state.", "The gap in r²SCAN is typically 20 to 30% too narrow, by our tests."], "values": {"bulk_modulus_GPa": 40.9, "shear_modulus_GPa": 20.1, "young_modulus_GPa": 51.9, "poisson_ratio": 0.29, "elastically_stable": true, "elastic_constants_GPa": {"C11": 81.6, "C12": 33.5, "C13": 28.0, "C33": 45.1, "C44": 21.5, "C66": 20.5}, "density_g_per_cm3": 3.05, "hydrostatic_bulk_modulus_GPa": 38.8, "bulk_modulus_bounds_GPa": [38.8, 43.0], "shear_modulus_bounds_GPa": [19.6, 20.6], "universal_anisotropy_index": 0.36, "bulk_over_shear_modulus": 2.03, "young_moduli_along_x_y_z_GPa": [60.2, 60.2, 31.5], "linear_compressibilities_along_x_y_z_per_TPa": [4.72, 4.72, 16.3], "longitudinal_sound_speed_km_per_s": 4.71, "transverse_sound_speed_km_per_s": 2.57, "mean_sound_speed_km_per_s": 2.87, "debye_temperature_K": 403, "minimum_lattice_thermal_conductivity_W_per_m_K": 1.2}, "structure": {"cell": {"a": 10.769, "c": 5.237}, "sites": [["Na", "8c", 0.0921, 0.1196, 0], ["Zn", "8c", 0.0556, 0.3076, 0.4681], ["O", "8c", 0.0662, 0.3305, 0.0893], ["O", "8c", 0.0991, 0.1327, 0.5275], ["O", "8c", 0.1223, 0.6858, 0.5326], ["H", "8c", 0.0172, 0.642, 0.0399], ["H", "8c", 0.1364, 0.811, 0.0243], ["H", "8c", 0.1412, 0.6785, 0.7139]], "relaxed_in": "r²SCAN", "starting_structure": "a calculated one from the Materials Project"}, "ground_state": {"method": "r²SCAN", "program": "dft", "energy_above_hull_meV_per_atom": 0, "magnetic_order": "none"}, "run_times": {"this_property": ["r²SCAN relaxation in a fixed cell for the elastic constants, 5 runs (64 atoms, 32 k-points): from 19 s (1 step) to 72 s (5 steps) on 16 vCPUs (AMD EPYC), summing to 3.9 min."]}}